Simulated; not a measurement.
{"material": "amorphous Si₀.₈Ti₀.₂O₁.₇₁N₀.₁₉ on 4H-SiC", "family": "amorphous insulators on GaN and silicon carbide", "design": {"channel": "4H-SiC", "host": "Si", "guest": "Ti", "share": 0.2, "nitrogen": 0.1}, "what": "one periodic stack of amorphous Si₀.₈Ti₀.₂O₁.₇₁N₀.₁₉ and 4H-SiC(0001), with two interfaces", "formula": "Ti7C120H24N8O70Si148", "method": "Quenched from the melt with the learned potential PET-MAD, and partly relaxed in r²SCAN with the channel's inner planes held. The barriers use this stack's line-up, HSE06 edges for the channel, and dielectric-dependent PBE0 edges for the vibrating glass. The channel is two mirrored halves, whose backs are capped with hydrogen and face each other across a gap.", "check_against_measurements": {"summary": "Barriers for holes were compared with 18 photoemission values from three groups, mostly of simple oxides on GaN. A change of insulator within one group's values was 0.63 eV off, against 1.03 eV for predicting no change, but among the metal oxides alone it was hardly better than predicting no change. Barriers for electrons failed the same check (1.6 eV off, no better than no change), and oxynitrides, the interface's own dipole and the other properties are unchecked.", "properties": {"barrier for holes": {"bar": "missed, with an error in a change of 0.63 eV, where 0.5 was allowed and predicting no change gives 1.03", "least_change_taken_as_resolved": "0.65 eV"}}, "failed": {"barrier for electrons": "an error in a change of 1.63 eV, against a bar of 0.50 and 1.60 for predicting no change"}}, "known_limit": "Against 12 measured cases on GaN and SiC, ten of this method's conduction edges were within about 0.8 eV, as often high as low. MgO's was about 3 eV too low, and that of an oxide of Al and Ti 1.5 eV too high. So a change in the barrier for electrons between insulators was no better than predicting none.", "caveats": ["By our own rule, a cell is partly crystallised if its cations' strongest Bragg peak is over half a perfect crystal's. Glassy ones have 0.15 to 0.4 of it, and some lie between.", "The hybrid's gaps of these glasses can miss those of real films by about 2 eV either way. Silica's is 9.9 eV against a measured 8.9 (Afanas'ev and Stesmans, 2000), and MgO's barriers on GaN are 2.3 eV for holes and 0.1 for electrons, against a measured 1.2 and 2.8 (Supardan and colleagues, 2019)."], "against_photoemission": "This very pair wasn't compared. In the check's SiO₂ on 4H-SiC, the insulator's conduction edge over the channel's valence edge is 0.13 eV above one group's measured value, and the barrier for holes is 0.88 eV above one group's measured value. Nitrogen moves the valence edge, and this design may miss by another amount.", "quench_ps": 13.8, "partly_crystallised": false, "strongest_bragg_peak_of_the_cations": 0.207, "barriers_ev": {"electrons": 1.292, "holes": 2.445}, "r2scan_gap_at_one_k_point_ev": 1.367, "largest_force_left_ev_angstrom": 0.1, "structure_from_learned_potential": {"lattice_angstrom": [[9.228, 5.328, 0.0], [-9.228, 5.328, 0.0], [0.0, 0.0, 44.995]], "sites_fractional": [["Si", 0.9972, 0.5045, 0.6088], ["Si", 0.168, 0.8365, 0.6017], ["Si", 0.0011, 0.0063, 0.61], ["Si", 0.1679, 0.3363, 0.6095], ["Si", 0.3411, 0.6733, 0.6091], ["Si", 0.3413, 0.1701, 0.6114], ["Si", 0.5026, 0.5042, 0.6081], ["Si", 0.6697, 0.8386, 0.607], ["Si", 0.5052, 0.9992, 0.6096], ["Si", 0.6691, 0.3434, 0.6089], ["Si", 0.8328, 0.6742, 0.6098], ["Si", 0.8405, 0.1716, 0.6107], ["C", 0.1694, 0.6688, 0.5959], ["C", 0.3376, 0.0026, 0.5961], ["C", 0.173, 0.1704, 0.5965], ["C", 0.3342, 0.5033, 0.5958], ["C", 0.502, 0.8365, 0.5931], ["C", 0.5001, 0.3352, 0.5948], ["C", 0.6686, 0.6708, 0.5941], ["C", 0.8356, 0.0061, 0.5943], ["C", 0.6701, 0.1721, 0.5976], ["C", 0.8349, 0.5078, 0.5947], ["C", 0.0012, 0.8367, 0.5953], ["C", 0.0021, 0.339, 0.5953], ["Si", 0.1671, 0.6663, 0.5526], ["Si", 0.3346, 0.0012, 0.5527], ["Si", 0.1682, 0.1678, 0.554], ["Si", 0.3336, 0.5004, 0.5534], ["Si", 0.5006, 0.8339, 0.5524], ["Si", 0.4994, 0.3334, 0.5532], ["Si", 0.667, 0.667, 0.5527], ["Si", 0.8337, 0.0017, 0.5531], ["Si", 0.6678, 0.1674, 0.5541], ["Si", 0.833, 0.5011, 0.553], ["Si", 0.9992, 0.8336, 0.5526], ["Si", 0.9998, 0.3337, 0.5534], ["C", 0.1667, 0.5, 0.5392], ["C", 0.3333, 0.8333, 0.5392], ["C", 0.1667, 1.0, 0.5392], ["C", 0.3333, 0.3333, 0.5392], ["C", 0.5, 0.6667, 0.5392], ["C", 0.5, 0.1667, 0.5392], ["C", 0.6667, 0.5, 0.5392], ["C", 0.8333, 0.8333, 0.5392], ["C", 0.6667, 1.0, 0.5392], ["C", 0.8333, 0.3333, 0.5392], ["C", 0.0, 0.6667, 0.5392], ["C", 0.0, 0.1667, 0.5392], ["Si", 0.1667, 0.5, 0.4971], ["Si", 0.3333, 0.8333, 0.4971], ["Si", 0.1667, 1.0, 0.4971], ["Si", 0.3333, 0.3333, 0.4971], ["Si", 0.5, 0.6667, 0.4971], ["Si", 0.5, 0.1667, 0.4971], ["Si", 0.6667, 0.5, 0.4971], ["Si", 0.8333, 0.8333, 0.4971], ["Si", 0.6667, 1.0, 0.4971], ["Si", 0.8333, 0.3333, 0.4971], ["Si", 0.0, 0.6667, 0.4971], ["Si", 0.0, 0.1667, 0.4971], ["C", 0.1667, 0.6667, 0.4831], ["C", 0.3333, 0.0, 0.4831], ["C", 0.1667, 0.1667, 0.4831], ["C", 0.3333, 0.5, 0.4831], ["C", 0.5, 0.8333, 0.4831], ["C", 0.5, 0.3333, 0.4831], ["C", 0.6667, 0.6667, 0.4831], ["C", 0.8333, 0.0, 0.4831], ["C", 0.6667, 0.1667, 0.4831], ["C", 0.8333, 0.5, 0.4831], ["C", 0.0, 0.8333, 0.4831], ["C", 0.0, 0.3333, 0.4831], ["Si", 0.1667, 0.6667, 0.4412], ["Si", 0.3333, 0.0, 0.4412], ["Si", 0.1667, 0.1667, 0.4412], ["Si", 0.3333, 0.5, 0.4412], ["Si", 0.5, 0.8333, 0.4412], ["Si", 0.5, 0.3333, 0.4412], ["Si", 0.6667, 0.6667, 0.4412], ["Si", 0.8333, 0.0, 0.4412], ["Si", 0.6667, 0.1667, 0.4412], ["Si", 0.8333, 0.5, 0.4412], ["Si", 0.0, 0.8333, 0.4412], ["Si", 0.0, 0.3333, 0.4412], ["C", 1.0, 0.5, 0.4273], ["C", 0.1667, 0.8333, 0.4273], ["C", 0.0, 0.0, 0.4273], ["C", 0.1667, 0.3333, 0.4273], ["C", 0.3333, 0.6667, 0.4273], ["C", 0.3333, 0.1667, 0.4273], ["C", 0.5, 0.5, 0.4273], ["C", 0.6667, 0.8333, 0.4273], ["C", 0.5, 1.0, 0.4273], ["C", 0.6667, 0.3333, 0.4273], ["C", 0.8333, 0.6667, 0.4273], ["C", 0.8333, 0.1667, 0.4273], ["Si", 1.0, 0.5, 0.3852], ["Si", 0.1667, 0.8333, 0.3852], ["Si", 0.0, 0.0, 0.3852], ["Si", 0.1667, 0.3333, 0.3852], ["Si", 0.3333, 0.6667, 0.3852], ["Si", 0.3333, 0.1667, 0.3852], ["Si", 0.5, 0.5, 0.3852], ["Si", 0.6667, 0.8333, 0.3852], ["Si", 0.5, 1.0, 0.3852], ["Si", 0.6667, 0.3333, 0.3852], ["Si", 0.8333, 0.6667, 0.3852], ["Si", 0.8333, 0.1667, 0.3852], ["C", 0.1667, 0.6667, 0.3712], ["C", 0.3333, 0.0, 0.3712], ["C", 0.1667, 0.1667, 0.3712], ["C", 0.3333, 0.5, 0.3712], ["C", 0.5, 0.8333, 0.3712], ["C", 0.5, 0.3333, 0.3712], ["C", 0.6667, 0.6667, 0.3712], ["C", 0.8333, 0.0, 0.3712], ["C", 0.6667, 0.1667, 0.3712], ["C", 0.8333, 0.5, 0.3712], ["C", 0.0, 0.8333, 0.3712], ["C", 0.0, 0.3333, 0.3712], ["H", 0.1667, 0.6667, 0.3474], ["H", 0.3333, 0.0, 0.3474], ["H", 0.1667, 0.1667, 0.3474], ["H", 0.3333, 0.5, 0.3474], ["H", 0.5, 0.8333, 0.3474], ["H", 0.5, 0.3333, 0.3474], ["H", 0.6667, 0.6667, 0.3474], ["H", 0.8333, 0.0, 0.3474], ["H", 0.6667, 0.1667, 0.3474], ["H", 0.8333, 0.5, 0.3474], ["H", 0.0, 0.8333, 0.3474], ["H", 0.0, 0.3333, 0.3474], ["Si", 0.9961, 0.4942, 0.9982], ["Si", 0.162, 0.8343, 0.9994], ["Si", 0.9973, 0.9996, 0.9998], ["Si", 0.1699, 0.3351, 0.9984], ["Si", 0.3334, 0.6714, 0.0004], ["Si", 0.3289, 0.1664, 0.0005], ["Si", 0.4929, 0.5015, 0.0025], ["Si", 0.6606, 0.8277, 0.0007], ["Si", 0.497, 0.0035, 0.0014], ["Si", 0.6618, 0.3326, 0.0013], ["Si", 0.8202, 0.6563, 0.9981], ["Si", 0.8247, 0.1648, 0.9961], ["C", 0.1622, 0.666, 0.012], ["C", 0.3287, 0.9994, 0.0144], ["C", 0.1636, 0.1666, 0.0142], ["C", 0.3277, 0.5026, 0.0151], ["C", 0.4989, 0.8362, 0.0148], ["C", 0.4948, 0.3326, 0.0143], ["C", 0.6634, 0.6648, 0.015], ["C", 0.8289, 0.9994, 0.0116], ["C", 0.6649, 0.1678, 0.0143], ["C", 0.8319, 0.4984, 0.0135], ["C", 0.9913, 0.8278, 0.0126], ["C", 0.9968, 0.3282, 0.0117], ["Si", 0.1655, 0.6663, 0.0552], ["Si", 0.3324, 0.9999, 0.0562], ["Si", 0.1661, 0.1669, 0.0559], ["Si", 0.3318, 0.5004, 0.0564], ["Si", 0.4999, 0.8338, 0.0563], ["Si", 0.4988, 0.3327, 0.0563], ["Si", 0.6669, 0.6667, 0.0564], ["Si", 0.8328, 0.0007, 0.055], ["Si", 0.6672, 0.1671, 0.056], ["Si", 0.8337, 0.5001, 0.0556], ["Si", 0.9979, 0.8317, 0.0553], ["Si", 0.9991, 0.3318, 0.0547], ["C", 0.1667, 0.5, 0.0698], ["C", 0.3333, 0.8333, 0.0698], ["C", 0.1667, 1.0, 0.0698], ["C", 0.3333, 0.3333, 0.0698], ["C", 0.5, 0.6667, 0.0698], ["C", 0.5, 0.1667, 0.0698], ["C", 0.6667, 0.5, 0.0698], ["C", 0.8333, 0.8333, 0.0698], ["C", 0.6667, 1.0, 0.0698], ["C", 0.8333, 0.3333, 0.0698], ["C", 0.0, 0.6667, 0.0698], ["C", 0.0, 0.1667, 0.0698], ["Si", 0.1667, 0.5, 0.1119], ["Si", 0.3333, 0.8333, 0.1119], ["Si", 0.1667, 1.0, 0.1119], ["Si", 0.3333, 0.3333, 0.1119], ["Si", 0.5, 0.6667, 0.1119], ["Si", 0.5, 0.1667, 0.1119], ["Si", 0.6667, 0.5, 0.1119], ["Si", 0.8333, 0.8333, 0.1119], ["Si", 0.6667, 1.0, 0.1119], ["Si", 0.8333, 0.3333, 0.1119], ["Si", 0.0, 0.6667, 0.1119], ["Si", 0.0, 0.1667, 0.1119], ["C", 0.1667, 0.6667, 0.1259], ["C", 0.3333, 0.0, 0.1259], ["C", 0.1667, 0.1667, 0.1259], ["C", 0.3333, 0.5, 0.1259], ["C", 0.5, 0.8333, 0.1259], ["C", 0.5, 0.3333, 0.1259], ["C", 0.6667, 0.6667, 0.1259], ["C", 0.8333, 0.0, 0.1259], ["C", 0.6667, 0.1667, 0.1259], ["C", 0.8333, 0.5, 0.1259], ["C", 0.0, 0.8333, 0.1259], ["C", 0.0, 0.3333, 0.1259], ["Si", 0.1667, 0.6667, 0.1679], ["Si", 0.3333, 0.0, 0.1679], ["Si", 0.1667, 0.1667, 0.1679], ["Si", 0.3333, 0.5, 0.1679], ["Si", 0.5, 0.8333, 0.1679], ["Si", 0.5, 0.3333, 0.1679], ["Si", 0.6667, 0.6667, 0.1679], ["Si", 0.8333, 0.0, 0.1679], ["Si", 0.6667, 0.1667, 0.1679], ["Si", 0.8333, 0.5, 0.1679], ["Si", 0.0, 0.8333, 0.1679], ["Si", 0.0, 0.3333, 0.1679], ["C", 1.0, 0.5, 0.1817], ["C", 0.1667, 0.8333, 0.1817], ["C", 0.0, 0.0, 0.1817], ["C", 0.1667, 0.3333, 0.1817], ["C", 0.3333, 0.6667, 0.1817], ["C", 0.3333, 0.1667, 0.1817], ["C", 0.5, 0.5, 0.1817], ["C", 0.6667, 0.8333, 0.1817], ["C", 0.5, 1.0, 0.1817], ["C", 0.6667, 0.3333, 0.1817], ["C", 0.8333, 0.6667, 0.1817], ["C", 0.8333, 0.1667, 0.1817], ["Si", 1.0, 0.5, 0.2238], ["Si", 0.1667, 0.8333, 0.2238], ["Si", 0.0, 0.0, 0.2238], ["Si", 0.1667, 0.3333, 0.2238], ["Si", 0.3333, 0.6667, 0.2238], ["Si", 0.3333, 0.1667, 0.2238], ["Si", 0.5, 0.5, 0.2238], ["Si", 0.6667, 0.8333, 0.2238], ["Si", 0.5, 1.0, 0.2238], ["Si", 0.6667, 0.3333, 0.2238], ["Si", 0.8333, 0.6667, 0.2238], ["Si", 0.8333, 0.1667, 0.2238], ["C", 0.1667, 0.6667, 0.2378], ["C", 0.3333, 0.0, 0.2378], ["C", 0.1667, 0.1667, 0.2378], ["C", 0.3333, 0.5, 0.2378], ["C", 0.5, 0.8333, 0.2378], ["C", 0.5, 0.3333, 0.2378], ["C", 0.6667, 0.6667, 0.2378], ["C", 0.8333, 0.0, 0.2378], ["C", 0.6667, 0.1667, 0.2378], ["C", 0.8333, 0.5, 0.2378], ["C", 0.0, 0.8333, 0.2378], ["C", 0.0, 0.3333, 0.2378], ["H", 0.1667, 0.6667, 0.2616], ["H", 0.3333, 0.0, 0.2616], ["H", 0.1667, 0.1667, 0.2616], ["H", 0.3333, 0.5, 0.2616], ["H", 0.5, 0.8333, 0.2616], ["H", 0.5, 0.3333, 0.2616], ["H", 0.6667, 0.6667, 0.2616], ["H", 0.8333, 0.0, 0.2616], ["H", 0.6667, 0.1667, 0.2616], ["H", 0.8333, 0.5, 0.2616], ["H", 0.0, 0.8333, 0.2616], ["H", 0.0, 0.3333, 0.2616], ["O", 0.3541, 0.6963, 0.9643], ["O", 0.8902, 0.6706, 0.8204], ["Ti", 0.9143, 0.7586, 0.8572], ["Si", 0.9924, 0.5135, 0.6803], ["O", 0.0854, 0.0819, 0.8086], ["N", 0.8535, 0.8833, 0.7025], ["Si", 0.857, 0.6353, 0.7861], ["O", 0.9335, 0.7872, 0.7676], ["Si", 0.5529, 0.1532, 0.8821], ["Si", 0.9223, 0.8636, 0.6685], ["Si", 0.1136, 0.351, 0.8804], ["O", 0.8729, 0.097, 0.7389], ["Ti", 0.6455, 0.7765, 0.7159], ["O", 0.8277, 0.4764, 0.6945], ["O", 0.7487, 0.6015, 0.8741], ["N", 0.7942, 0.1611, 0.9575], ["O", 0.4371, 0.62, 0.9191], ["O", 0.2305, 0.9746, 0.78], ["O", 0.1672, 0.8633, 0.9632], ["O", 0.5881, 0.4445, 0.8269], ["O", 0.6176, 0.0854, 0.8577], ["Si", 0.1646, 0.0059, 0.9503], ["O", 0.3834, 0.2685, 0.6978], ["O", 0.4387, 0.5445, 0.7917], ["Si", 0.6009, 0.4657, 0.8627], ["Si", 0.0417, 0.303, 0.8117], ["Si", 0.092, 0.5725, 0.7877], ["O", 0.1637, 0.0145, 0.9154], ["O", 0.3832, 0.0354, 0.8863], ["O", 0.9787, 0.3326, 0.9007], ["O", 0.6165, 0.8079, 0.7557], ["N", 0.5356, 0.8234, 0.6958], ["O", 0.2014, 0.3459, 0.9625], ["Si", 0.7042, 0.3324, 0.7148], ["Si", 0.051, 0.0766, 0.8451], ["Si", 0.1733, 0.8284, 0.6977], ["O", 0.5153, 0.5077, 0.6441], ["O", 0.5053, 0.9758, 0.6456], ["O", 0.4131, 0.2945, 0.7833], ["Si", 0.6269, 0.0596, 0.9407], ["O", 0.2059, 0.5573, 0.7644], ["Si", 0.0153, 0.2503, 0.6678], ["N", 0.0554, 0.2451, 0.8468], ["O", 0.3615, 0.6957, 0.6451], ["O", 0.0718, 0.4659, 0.8149], ["O", 0.1555, 0.3325, 0.6457], ["O", 0.0591, 0.8431, 0.6777], ["N", 0.8201, 0.6927, 0.6484], ["Ti", 0.8782, 0.3479, 0.9322], ["O", 0.203, 0.1051, 0.8605], ["O", 0.8667, 0.1869, 0.647], ["O", 0.9007, 0.2273, 0.7897], ["Si", 0.8119, 0.1799, 0.7583], ["O", 0.806, 0.4616, 0.9196], ["O", 0.5391, 0.4214, 0.9233], ["O", 0.4688, 0.7948, 0.8598], ["O", 0.3754, 0.1601, 0.6469], ["O", 0.7804, 0.6203, 0.9621], ["Ti", 0.6713, 0.5275, 0.6652], ["O", 0.0203, 0.0033, 0.9635], ["Si", 0.4741, 0.409, 0.7192], ["O", 0.3998, 0.8546, 0.7712], ["O", 0.646, 0.0704, 0.7657], ["N", 0.9842, 0.0027, 0.6459], ["O", 0.6555, 0.3373, 0.9651], ["Ti", 0.2152, 0.1606, 0.7799], ["Si", 0.511, 0.8334, 0.6599], ["O", 0.6047, 0.9068, 0.8111], ["O", 0.6402, 0.8041, 0.9646], ["O", 0.6413, 0.1689, 0.9134], ["Si", 0.5333, 0.4587, 0.7952], ["Ti", 0.4022, 0.6206, 0.8772], ["O", 0.9386, 0.5452, 0.7744], ["O", 0.6746, 0.3808, 0.6442], ["O", 0.1752, 0.3242, 0.7856], ["O", 0.326, 0.979, 0.6919], ["Si", 0.6892, 0.4703, 0.9417], ["O", 0.2279, 0.3332, 0.9024], ["O", 0.3097, 0.1536, 0.9635], ["O", 0.6494, 0.8361, 0.6428], ["O", 0.3953, 0.9573, 0.8243], ["O", 0.5998, 0.3782, 0.7327], ["O", 0.8017, 0.2985, 0.7371], ["O", 0.4993, 0.0178, 0.9653], ["O", 0.0493, 0.1694, 0.6942], ["Si", 0.3043, 0.8837, 0.7948], ["O", 0.0079, 0.3758, 0.6879], ["O", 0.2116, 0.5213, 0.87], ["O", 0.9898, 0.5233, 0.6444], ["O", 0.9895, 0.4733, 0.962], ["O", 0.6856, 0.5538, 0.7771], ["Si", 0.2137, 0.9902, 0.8828], ["O", 0.1045, 0.8266, 0.8721], ["Ti", 0.3587, 0.4059, 0.9349], ["Si", 0.4983, 0.7538, 0.9436], ["Si", 0.0902, 0.9005, 0.755], ["O", 0.4736, 0.5088, 0.867], ["O", 0.1423, 0.8185, 0.733], ["Si", 0.9695, 0.0486, 0.7197], ["O", 0.5767, 0.3082, 0.8726], ["O", 0.5809, 0.5645, 0.7021], ["O", 0.4804, 0.5071, 0.9672], ["O", 0.5887, 0.2067, 0.692], ["O", 0.3591, 0.4364, 0.7388], ["O", 0.5583, 0.9009, 0.9238], ["O", 0.1666, 0.7307, 0.802], ["Si", 0.4184, 0.1489, 0.6817], ["Si", 0.5263, 0.9369, 0.839], ["N", 0.1027, 0.0581, 0.7439], ["Si", 0.5696, 0.9027, 0.7757], ["Si", 0.301, 0.4779, 0.7691], ["N", 0.9072, 0.921, 0.854], ["O", 0.1354, 0.6621, 0.691]]}, "structure_after_r2scan": {"lattice_angstrom": [[9.228, 5.328, 0.0], [-9.228, 5.328, 0.0], [0.0, 0.0, 44.995]], "sites_fractional": [["Si", 0.9982, 0.5015, 0.6089], ["Si", 0.1682, 0.8347, 0.6022], ["Si", 0.002, 0.0039, 0.6102], ["Si", 0.1689, 0.3339, 0.6097], ["Si", 0.3417, 0.6714, 0.6093], ["Si", 0.3422, 0.1675, 0.6116], ["Si", 0.5033, 0.5025, 0.6083], ["Si", 0.67, 0.8365, 0.6071], ["Si", 0.5061, 0.9972, 0.6099], ["Si", 0.6699, 0.3413, 0.6093], ["Si", 0.8338, 0.6719, 0.6096], ["Si", 0.8415, 0.1693, 0.6109], ["C", 0.1699, 0.6672, 0.596], ["C", 0.3384, 0.0005, 0.5961], ["C", 0.1738, 0.1686, 0.5966], ["C", 0.3349, 0.5016, 0.596], ["C", 0.5027, 0.835, 0.5932], ["C", 0.5009, 0.3335, 0.595], ["C", 0.669, 0.669, 0.5941], ["C", 0.8364, 0.0039, 0.5944], ["C", 0.6709, 0.1704, 0.5979], ["C", 0.8359, 0.5054, 0.5948], ["C", 0.002, 0.8354, 0.5951], ["C", 0.0032, 0.3369, 0.5954], ["Si", 0.1671, 0.6662, 0.5526], ["Si", 0.3345, 0.0006, 0.5528], ["Si", 0.1685, 0.1674, 0.5541], ["Si", 0.3337, 0.5001, 0.5535], ["Si", 0.5007, 0.8336, 0.5525], ["Si", 0.4995, 0.3332, 0.5534], ["Si", 0.667, 0.6667, 0.5528], ["Si", 0.8338, 0.0014, 0.5532], ["Si", 0.668, 0.1671, 0.5542], ["Si", 0.833, 0.5007, 0.5532], ["Si", 0.9993, 0.8333, 0.5526], ["Si", 0.9998, 0.3333, 0.5535], ["C", 0.1667, 0.5, 0.5392], ["C", 0.3333, 0.8333, 0.5392], ["C", 0.1667, 1.0, 0.5392], ["C", 0.3333, 0.3333, 0.5392], ["C", 0.5, 0.6667, 0.5392], ["C", 0.5, 0.1667, 0.5392], ["C", 0.6667, 0.5, 0.5392], ["C", 0.8333, 0.8333, 0.5392], ["C", 0.6667, 1.0, 0.5392], ["C", 0.8333, 0.3333, 0.5392], ["C", 0.0, 0.6667, 0.5392], ["C", 0.0, 0.1667, 0.5392], ["Si", 0.1667, 0.5, 0.4971], ["Si", 0.3333, 0.8333, 0.4971], ["Si", 0.1667, 1.0, 0.4971], ["Si", 0.3333, 0.3333, 0.4971], ["Si", 0.5, 0.6667, 0.4971], ["Si", 0.5, 0.1667, 0.4971], ["Si", 0.6667, 0.5, 0.4971], ["Si", 0.8333, 0.8333, 0.4971], ["Si", 0.6667, 1.0, 0.4971], ["Si", 0.8333, 0.3333, 0.4971], ["Si", 0.0, 0.6667, 0.4971], ["Si", 0.0, 0.1667, 0.4971], ["C", 0.1667, 0.6667, 0.4831], ["C", 0.3333, 0.0, 0.4831], ["C", 0.1667, 0.1667, 0.4831], ["C", 0.3333, 0.5, 0.4831], ["C", 0.5, 0.8333, 0.4831], ["C", 0.5, 0.3333, 0.4831], ["C", 0.6667, 0.6667, 0.4831], ["C", 0.8333, 0.0, 0.4831], ["C", 0.6667, 0.1667, 0.4831], ["C", 0.8333, 0.5, 0.4831], ["C", 0.0, 0.8333, 0.4831], ["C", 0.0, 0.3333, 0.4831], ["Si", 0.1667, 0.6667, 0.4412], ["Si", 0.3333, 0.0, 0.4412], ["Si", 0.1667, 0.1667, 0.4412], ["Si", 0.3333, 0.5, 0.4412], ["Si", 0.5, 0.8333, 0.4412], ["Si", 0.5, 0.3333, 0.4412], ["Si", 0.6667, 0.6667, 0.4412], ["Si", 0.8333, 0.0, 0.4412], ["Si", 0.6667, 0.1667, 0.4412], ["Si", 0.8333, 0.5, 0.4412], ["Si", 0.0, 0.8333, 0.4412], ["Si", 0.0, 0.3333, 0.4412], ["C", 1.0, 0.5, 0.4273], ["C", 0.1667, 0.8333, 0.4273], ["C", 0.0, 0.0, 0.4273], ["C", 0.1667, 0.3333, 0.4273], ["C", 0.3333, 0.6667, 0.4273], ["C", 0.3333, 0.1667, 0.4273], ["C", 0.5, 0.5, 0.4273], ["C", 0.6667, 0.8333, 0.4273], ["C", 0.5, 1.0, 0.4273], ["C", 0.6667, 0.3333, 0.4273], ["C", 0.8333, 0.6667, 0.4273], ["C", 0.8333, 0.1667, 0.4273], ["Si", 1.0, 0.5, 0.3852], ["Si", 0.1667, 0.8333, 0.3852], ["Si", 0.0, 0.0, 0.3852], ["Si", 0.1667, 0.3333, 0.3852], ["Si", 0.3333, 0.6667, 0.3852], ["Si", 0.3333, 0.1667, 0.3852], ["Si", 0.5, 0.5, 0.3852], ["Si", 0.6667, 0.8333, 0.3852], ["Si", 0.5, 1.0, 0.3852], ["Si", 0.6667, 0.3333, 0.3852], ["Si", 0.8333, 0.6667, 0.3852], ["Si", 0.8333, 0.1667, 0.3852], ["C", 0.1667, 0.6667, 0.3712], ["C", 0.3333, 0.0, 0.3712], ["C", 0.1667, 0.1667, 0.3712], ["C", 0.3333, 0.5, 0.3712], ["C", 0.5, 0.8333, 0.3712], ["C", 0.5, 0.3333, 0.3712], ["C", 0.6667, 0.6667, 0.3712], ["C", 0.8333, 0.0, 0.3712], ["C", 0.6667, 0.1667, 0.3712], ["C", 0.8333, 0.5, 0.3712], ["C", 0.0, 0.8333, 0.3712], ["C", 0.0, 0.3333, 0.3712], ["H", 0.1667, 0.6667, 0.3474], ["H", 0.3333, 0.0, 0.3474], ["H", 0.1667, 0.1667, 0.3474], ["H", 0.3333, 0.5, 0.3474], ["H", 0.5, 0.8333, 0.3474], ["H", 0.5, 0.3333, 0.3474], ["H", 0.6667, 0.6667, 0.3474], ["H", 0.8333, 0.0, 0.3474], ["H", 0.6667, 0.1667, 0.3474], ["H", 0.8333, 0.5, 0.3474], ["H", 0.0, 0.8333, 0.3474], ["H", 0.0, 0.3333, 0.3474], ["Si", 0.9969, 0.4922, 0.9985], ["Si", 0.1628, 0.8329, 0.9997], ["Si", 0.998, 0.9976, 0.9997], ["Si", 0.1706, 0.3336, 0.9987], ["Si", 0.3343, 0.67, 0.0005], ["Si", 0.3294, 0.1646, 0.0007], ["Si", 0.4937, 0.4996, 0.0028], ["Si", 0.661, 0.8252, 0.001], ["Si", 0.498, 0.0016, 0.0015], ["Si", 0.6622, 0.3306, 0.0016], ["Si", 0.8214, 0.6543, 0.9983], ["Si", 0.8255, 0.1627, 0.9967], ["C", 0.163, 0.6646, 0.012], ["C", 0.3299, 0.9982, 0.0144], ["C", 0.1639, 0.165, 0.0143], ["C", 0.3286, 0.5015, 0.0151], ["C", 0.4994, 0.8347, 0.0149], ["C", 0.4952, 0.3309, 0.0144], ["C", 0.6643, 0.6629, 0.0151], ["C", 0.8296, 0.9971, 0.0117], ["C", 0.6652, 0.1662, 0.0146], ["C", 0.8326, 0.4964, 0.0137], ["C", 0.9918, 0.8262, 0.0127], ["C", 0.9977, 0.3267, 0.012], ["Si", 0.1657, 0.666, 0.0552], ["Si", 0.3327, 0.9998, 0.0561], ["Si", 0.1661, 0.1667, 0.0559], ["Si", 0.3319, 0.5002, 0.0563], ["Si", 0.5, 0.8336, 0.0563], ["Si", 0.4987, 0.3323, 0.0563], ["Si", 0.6669, 0.6663, 0.0564], ["Si", 0.8329, 0.0001, 0.055], ["Si", 0.6672, 0.1668, 0.056], ["Si", 0.8338, 0.4998, 0.0556], ["Si", 0.9977, 0.8312, 0.0552], ["Si", 0.9993, 0.3314, 0.0549], ["C", 0.1667, 0.5, 0.0698], ["C", 0.3333, 0.8333, 0.0698], ["C", 0.1667, 1.0, 0.0698], ["C", 0.3333, 0.3333, 0.0698], ["C", 0.5, 0.6667, 0.0698], ["C", 0.5, 0.1667, 0.0698], ["C", 0.6667, 0.5, 0.0698], ["C", 0.8333, 0.8333, 0.0698], ["C", 0.6667, 1.0, 0.0698], ["C", 0.8333, 0.3333, 0.0698], ["C", 0.0, 0.6667, 0.0698], ["C", 0.0, 0.1667, 0.0698], ["Si", 0.1667, 0.5, 0.1119], ["Si", 0.3333, 0.8333, 0.1119], ["Si", 0.1667, 1.0, 0.1119], ["Si", 0.3333, 0.3333, 0.1119], ["Si", 0.5, 0.6667, 0.1119], ["Si", 0.5, 0.1667, 0.1119], ["Si", 0.6667, 0.5, 0.1119], ["Si", 0.8333, 0.8333, 0.1119], ["Si", 0.6667, 1.0, 0.1119], ["Si", 0.8333, 0.3333, 0.1119], ["Si", 0.0, 0.6667, 0.1119], ["Si", 0.0, 0.1667, 0.1119], ["C", 0.1667, 0.6667, 0.1259], ["C", 0.3333, 0.0, 0.1259], ["C", 0.1667, 0.1667, 0.1259], ["C", 0.3333, 0.5, 0.1259], ["C", 0.5, 0.8333, 0.1259], ["C", 0.5, 0.3333, 0.1259], ["C", 0.6667, 0.6667, 0.1259], ["C", 0.8333, 0.0, 0.1259], ["C", 0.6667, 0.1667, 0.1259], ["C", 0.8333, 0.5, 0.1259], ["C", 0.0, 0.8333, 0.1259], ["C", 0.0, 0.3333, 0.1259], ["Si", 0.1667, 0.6667, 0.1679], ["Si", 0.3333, 0.0, 0.1679], ["Si", 0.1667, 0.1667, 0.1679], ["Si", 0.3333, 0.5, 0.1679], ["Si", 0.5, 0.8333, 0.1679], ["Si", 0.5, 0.3333, 0.1679], ["Si", 0.6667, 0.6667, 0.1679], ["Si", 0.8333, 0.0, 0.1679], ["Si", 0.6667, 0.1667, 0.1679], ["Si", 0.8333, 0.5, 0.1679], ["Si", 0.0, 0.8333, 0.1679], ["Si", 0.0, 0.3333, 0.1679], ["C", 1.0, 0.5, 0.1817], ["C", 0.1667, 0.8333, 0.1817], ["C", 0.0, 0.0, 0.1817], ["C", 0.1667, 0.3333, 0.1817], ["C", 0.3333, 0.6667, 0.1817], ["C", 0.3333, 0.1667, 0.1817], ["C", 0.5, 0.5, 0.1817], ["C", 0.6667, 0.8333, 0.1817], ["C", 0.5, 1.0, 0.1817], ["C", 0.6667, 0.3333, 0.1817], ["C", 0.8333, 0.6667, 0.1817], ["C", 0.8333, 0.1667, 0.1817], ["Si", 1.0, 0.5, 0.2238], ["Si", 0.1667, 0.8333, 0.2238], ["Si", 0.0, 0.0, 0.2238], ["Si", 0.1667, 0.3333, 0.2238], ["Si", 0.3333, 0.6667, 0.2238], ["Si", 0.3333, 0.1667, 0.2238], ["Si", 0.5, 0.5, 0.2238], ["Si", 0.6667, 0.8333, 0.2238], ["Si", 0.5, 1.0, 0.2238], ["Si", 0.6667, 0.3333, 0.2238], ["Si", 0.8333, 0.6667, 0.2238], ["Si", 0.8333, 0.1667, 0.2238], ["C", 0.1667, 0.6667, 0.2378], ["C", 0.3333, 0.0, 0.2378], ["C", 0.1667, 0.1667, 0.2378], ["C", 0.3333, 0.5, 0.2378], ["C", 0.5, 0.8333, 0.2378], ["C", 0.5, 0.3333, 0.2378], ["C", 0.6667, 0.6667, 0.2378], ["C", 0.8333, 0.0, 0.2378], ["C", 0.6667, 0.1667, 0.2378], ["C", 0.8333, 0.5, 0.2378], ["C", 0.0, 0.8333, 0.2378], ["C", 0.0, 0.3333, 0.2378], ["H", 0.1667, 0.6667, 0.2616], ["H", 0.3333, 0.0, 0.2616], ["H", 0.1667, 0.1667, 0.2616], ["H", 0.3333, 0.5, 0.2616], ["H", 0.5, 0.8333, 0.2616], ["H", 0.5, 0.3333, 0.2616], ["H", 0.6667, 0.6667, 0.2616], ["H", 0.8333, 0.0, 0.2616], ["H", 0.6667, 0.1667, 0.2616], ["H", 0.8333, 0.5, 0.2616], ["H", 0.0, 0.8333, 0.2616], ["H", 0.0, 0.3333, 0.2616], ["O", 0.3556, 0.6935, 0.9642], ["O", 0.8963, 0.6556, 0.821], ["Ti", 0.9203, 0.742, 0.8582], ["Si", 0.9965, 0.5039, 0.6803], ["O", 0.091, 0.0672, 0.809], ["N", 0.8579, 0.8724, 0.7024], ["Si", 0.863, 0.6203, 0.7868], ["O", 0.9371, 0.7721, 0.7682], ["Si", 0.5561, 0.141, 0.8826], ["Si", 0.9274, 0.8574, 0.6682], ["Si", 0.1163, 0.3393, 0.8808], ["O", 0.872, 0.0808, 0.7388], ["Ti", 0.6491, 0.7695, 0.7161], ["O", 0.834, 0.4674, 0.6949], ["O", 0.7505, 0.5892, 0.8748], ["N", 0.7973, 0.1582, 0.9581], ["O", 0.4388, 0.6138, 0.9193], ["O", 0.2323, 0.959, 0.7797], ["O", 0.1685, 0.8615, 0.9635], ["O", 0.5916, 0.4291, 0.8279], ["O", 0.6201, 0.0735, 0.8581], ["Si", 0.1657, 0.0028, 0.9503], ["O", 0.3883, 0.2592, 0.6982], ["O", 0.4454, 0.5302, 0.7928], ["Si", 0.6025, 0.4528, 0.8637], ["Si", 0.0461, 0.2884, 0.8122], ["Si", 0.0976, 0.5585, 0.7885], ["O", 0.166, 0.0062, 0.9153], ["O", 0.3872, 0.0211, 0.8875], ["O", 0.9812, 0.3193, 0.901], ["O", 0.6202, 0.7967, 0.7559], ["N", 0.5379, 0.8154, 0.6961], ["O", 0.2037, 0.3442, 0.9628], ["Si", 0.7099, 0.3225, 0.7146], ["Si", 0.0586, 0.0633, 0.8456], ["Si", 0.1768, 0.8195, 0.6971], ["O", 0.5172, 0.5063, 0.6444], ["O", 0.5076, 0.9722, 0.646], ["O", 0.4179, 0.2793, 0.784], ["Si", 0.6313, 0.054, 0.9412], ["O", 0.2129, 0.5438, 0.7656], ["Si", 0.0181, 0.2402, 0.6678], ["N", 0.0609, 0.2307, 0.8472], ["O", 0.3634, 0.6928, 0.6453], ["O", 0.0752, 0.4507, 0.8156], ["O", 0.158, 0.3267, 0.6458], ["O", 0.0656, 0.8366, 0.6764], ["N", 0.8217, 0.6874, 0.6484], ["Ti", 0.8844, 0.3418, 0.9327], ["O", 0.2113, 0.0916, 0.8604], ["O", 0.8692, 0.1803, 0.6471], ["O", 0.9078, 0.214, 0.7894], ["Si", 0.8154, 0.1672, 0.7584], ["O", 0.8101, 0.4542, 0.9202], ["O", 0.5441, 0.4191, 0.9234], ["O", 0.4694, 0.7828, 0.8605], ["O", 0.378, 0.1544, 0.647], ["O", 0.7841, 0.6163, 0.9622], ["Ti", 0.6711, 0.524, 0.6654], ["O", 0.0223, 0.0013, 0.9635], ["Si", 0.48, 0.3991, 0.7196], ["O", 0.4034, 0.842, 0.7714], ["O", 0.6499, 0.0595, 0.7665], ["N", 0.9887, 0.9992, 0.6463], ["O", 0.6559, 0.3333, 0.9654], ["Ti", 0.2199, 0.1475, 0.7803], ["Si", 0.5133, 0.8291, 0.6601], ["O", 0.6067, 0.8936, 0.8115], ["O", 0.64, 0.7984, 0.965], ["O", 0.6467, 0.1623, 0.9137], ["Si", 0.5391, 0.4433, 0.7961], ["Ti", 0.4019, 0.6069, 0.8775], ["O", 0.945, 0.5313, 0.7749], ["O", 0.6746, 0.3775, 0.6447], ["O", 0.1828, 0.311, 0.7868], ["O", 0.3303, 0.971, 0.692], ["Si", 0.6941, 0.4661, 0.9418], ["O", 0.2335, 0.3261, 0.9026], ["O", 0.3104, 0.1516, 0.9634], ["O", 0.6518, 0.8334, 0.6429], ["O", 0.398, 0.9457, 0.8244], ["O", 0.6064, 0.369, 0.7326], ["O", 0.8042, 0.285, 0.737], ["O", 0.5028, 0.0145, 0.9653], ["O", 0.052, 0.1603, 0.6946], ["Si", 0.3072, 0.8703, 0.795], ["O", 0.0128, 0.3669, 0.6881], ["O", 0.2115, 0.5092, 0.8699], ["O", 0.9902, 0.5145, 0.6446], ["O", 0.9924, 0.4685, 0.9623], ["O", 0.6912, 0.5366, 0.778], ["Si", 0.2183, 0.9769, 0.8834], ["O", 0.1105, 0.8122, 0.8732], ["Ti", 0.3619, 0.3995, 0.9359], ["Si", 0.4993, 0.748, 0.9437], ["Si", 0.0913, 0.8864, 0.7549], ["O", 0.4748, 0.4957, 0.8674], ["O", 0.1424, 0.8066, 0.7321], ["Si", 0.9732, 0.0373, 0.7198], ["O", 0.5763, 0.295, 0.8738], ["O", 0.5849, 0.5564, 0.7027], ["O", 0.4828, 0.5033, 0.9673], ["O", 0.593, 0.1977, 0.6917], ["O", 0.3654, 0.4233, 0.7399], ["O", 0.562, 0.8959, 0.9241], ["O", 0.1722, 0.7164, 0.8029], ["Si", 0.4229, 0.1406, 0.6814], ["Si", 0.5281, 0.9243, 0.8395], ["N", 0.1043, 0.0447, 0.7443], ["Si", 0.5732, 0.8913, 0.7761], ["Si", 0.3082, 0.4651, 0.7702], ["N", 0.9163, 0.9062, 0.8549], ["O", 0.1398, 0.6537, 0.6904]]}, "definitions": "The barrier for holes is the channel's valence edge less the insulator's, and that for electrons is the insulator's conduction edge less the channel's. By our own rule, the glass's valence edge passes over one filled level for every 20 anions, which in oxides usually puts it 0.2 to 0.7 eV under the highest, and with nitrogen can put it further. Its conduction edge passes over up to as many empty levels that are spread over fewer than ten atoms.", "run_times": ["r²SCAN and HSE06 on the channel's crystal (8 atoms): 8 s on 16 vCPUs (Intel Xeon).", "melt, quench and vibrations of the glass with PET-MAD, 6 runs (116 atoms): 2,561 to 2,648 s each on 4 vCPUs (AMD EPYC).", "r²SCAN relaxation of the glass in the DFT code, 6 runs (116 atoms): 139 to 370 s each on 16 vCPUs (Intel Xeon).", "levels of the glass in the DFT code, once with HSE06 and twice with dielectric-dependent PBE0, 6 runs (116 atoms): 276 to 743 s each on 16 vCPUs (Intel Xeon).", "melt and quench of the insulator on the channel with PET-MAD, 10 runs (281 atoms): 1,237 to 2,406 s each on 16 vCPUs (AMD EPYC).", "r²SCAN relaxation of the stack in the DFT code, 10 runs (377 atoms): 210 to 534 s each on 16 vCPUs (Intel Xeon)."]}